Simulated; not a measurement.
{"formula": "InNbO4", "space_group": "C2/m", "property": "point defect", "of": {"defect": "Mg on In's site"}, "method": {"name": "HSE06 supercell at one k-point, with the atoms held where r²SCAN left them after a search in PBEsol, and corrected for its size", "program": "VASP 6.6.1, with our DFT code for the band gap and the permittivities, and pydefect 0.10.1 for the correction"}, "notes": ["Charges from +1 to −1 were calculated, in a supercell of 72 atoms whose images lie 9.9 Å apart. There, at one mean-value k-point, away from Γ, VASP relaxed ten defect structures with PBEsol, and then, with r²SCAN, the best at each charge that the defect held. A relaxation stops, often at its first step in the second functional, once it is predicted to gain under 4 meV more in the first or 8 meV in the second, and that gain is counted. One that runs out of steps may have up to 50 meV left. The size correction (after Kumagai and Oba) uses a static permittivity of 11 to 32 by axis.", "This Mg has no valence electron left to give once the defect's charge is −1, so at +1 the further holes are on the host's atoms. Only the nearest neighbours are listed, so longer bonds may be left out.", "In such a compound of Nb, HSE06's gap may be too wide as well as too narrow, and the levels' depths err with it.", "The remaining notes are on the crystal's structure and ground state.", "In a wide-gap oxide of Ti, V, Nb, Ta, Mo or W, the gap in r²SCAN is typically 0 to 15% below the measured edge of absorption, by our tests."], "caution": "Some of these results are doubtful; see the notes after them.", "values": {"host_band_gap_eV": 5.05, "stable_charges": [1, -1], "transition_levels": [{"charges": "+1/-1", "above_valence_band_eV": 1.0, "below_conduction_band_eV": 4.06}]}, "structure": {"cell": {"a": 13.252, "b": 3.89, "c": 6.967, "beta": 107.35}, "sites": [["In", "4i", 0.1942, 0, 0.2986], ["Nb", "4i", 0.0985, 0, 0.7177], ["O", "4i", 0.0502, 0, 0.3695], ["O", "4i", 0.1312, 0, 0.9877], ["O", "4i", 0.2468, 0, 0.6472], ["O", "4i", 0.3731, 0, 0.3051]], "relaxed_in": "r²SCAN", "starting_structure": "a calculated one from the Open Quantum Materials Database"}, "ground_state": {"method": "r²SCAN", "program": "our DFT code", "energy_above_hull_meV_per_atom": 45, "magnetic_order": "none"}, "notes_on_the_results": {"notes": ["VASP then ran HSE06 on three of the defect's structures and on the perfect cell, with the atoms held. Those are the states that were stable in r²SCAN or might become so, and the hybrid hasn't tested any other charge. The valence-band top is the perfect cell's highest level, moved by r²SCAN's step from its k-point to the true top, and the gap of 5.1 eV is HSE06's by our DFT code.", "As the Fermi level rises through the gap, the defect's charge goes from +1 to −1. (+1/−1) lies 1.00 eV above the valence-band top and 4.06 eV below the conduction-band bottom. It takes more than one electron at once (negative U), and there the charge 0 lies 0.20 eV higher.", "Counting from the valence-band top, the study from r²SCAN's energies, in the same gap, has (+1/−1) at 0.86 eV.", "At a charge of −1, it has 6 O at 1.99 to 2.47 Å, where In had 6 O at 2.08 to 2.36 Å. At a charge of +1, it has 5 O at 1.97 to 2.49 Å, where In had 6 O at 2.08 to 2.36 Å (of which 1 O is now 3.01 Å away), and lies 0.3 Å off the site, and one O atom has moved 1.2 Å off its site, and two O have formed a bond of 1.51 Å.", "At a charge of +1, HSE06 leaves a force of 1.2 eV/Å, net of any in the perfect cell, on an atom, so that state might gain up to some tenths of an eV by relaxing.", "The remaining notes are on the crystal's structure and ground state.", "The crystal lies 45 meV per atom above another structure of this formula, a measured one (COD 1524100) in space group P2/c."], "on_the_method": {"known_error": "Only two deep acceptors' levels were checked, which were 0.06 and 0.13 eV deeper than measured."}}, "run_times": {"this_property": ["Our DFT code, r²SCAN single point (12 atoms, 72 k-points): 7 s on 4 vCPUs (Intel Xeon).", "Our DFT code, HSE06 single point with band energies (12 atoms, 36 k-points, bands at 5 k-points): 40 s on 16 vCPUs (Intel Xeon).", "Our DFT code, r²SCAN single point with band energies (12 atoms, 135 k-points, bands at 4 k-points): 13 s on 4 vCPUs (Intel Xeon).", "Our DFT code, r²SCAN DFPT Γ-point phonons, permittivity and Born charges with their ground state (12 atoms, 72 k-points, further k-points of its own for the field's response): 22 s on 16 vCPUs (AMD EPYC).", "pydefect, finite-size charge corrections, 11 runs: 2 to 3 s each on 4 vCPUs, summing to 25 s.", "Its runs, timed or not, include those on the perfect crystal, and the semilocal search for the defect's structures."]}}